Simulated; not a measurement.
{"formula": "SrAg3Bi2", "space_group": "C2/m", "property": "orbital make-up of the electronic states", "method": {"name": "r²SCAN+rVV10, with Löwdin's projections of the states", "program": "our DFT code", "known_error": "In our tests on 61 crystals, our DFT code and VASP agreed within 0.05 eV on a centre and 1 point on a share nine times in ten, but another choice of orbitals often changes a share by 10 to 60% of itself, and typically moves a centre by 0.1 eV, or by 0.3 for an early metal's d and 0.7 for a metal's p."}, "notes": ["Our DFT code projects the states on free atoms' orbitals, made orthogonal by Löwdin's method, and our own script averages over energy, so counts and shares are approximate.", "A shell's centre is the mean energy of the middle 80% of its filled states, over all its element's atoms, and its marks are the means around their 10% and 90% points. Its count includes its share of the bonds, so a formally empty shell has one too.", "Energies are from the Fermi level, and states are counted down to −12 eV, or −17 for Bi 6s and Bi 6p. A shell may have gaps between its marks, so its centre is a mean and needn't be a level. Weight in a distant band can pull a mark far out, and the centre too.", "Densities of states are of both spins, and are converged to about 5%, except beside narrow peaks and in dips. Those at the Fermi level are averaged over about 0.1 eV, so beside a steep edge they take in its tail.", "The rest of the states lies in shells that aren't named, such as most elements' outer s, or in no orbital, as between the atoms. Most metals' empty p shells aren't projected on, so their neighbours' counts and shares take in part of that weight.", "The empty d shell of Sr is projected on for the shares, and not for the counts.", "The d shell of Sr is wide enough to take in part of the neighbours' states, so its weight at the Fermi level can be too high.", "These states are calculated without spin–orbit coupling, which would split Bi 6p."], "structure": {"cell": {"a": 18.18, "b": 4.748, "c": 7.486, "beta": 111.1}, "sites": [["Sr", "4i", 0.1214, 0, 0.1632], ["Ag", "4i", 0.0731, 0, 0.6616], ["Ag", "4i", 0.2971, 0, 0.0898], ["Ag", "4i", 0.3698, 0, 0.4864], ["Bi", "4i", 0.234, 0, 0.6778], ["Bi", "4i", 0.4836, 0, 0.202]], "relaxed_in": "r²SCAN+rVV10", "starting_structure": "a calculated one from the Alexandria database"}, "values": {"filled_shells": {"Ag 4d": {"electrons_per_atom": 9.9, "centre_eV": -4.98, "lower_mark_eV": -5.8, "upper_mark_eV": -4.0}, "Bi 6s": {"electrons_per_atom": 1.9, "centre_eV": -11.23, "lower_mark_eV": -11.9, "upper_mark_eV": -6.5}, "Bi 6p": {"electrons_per_atom": 4.1, "centre_eV": -2.77, "lower_mark_eV": -5.7, "upper_mark_eV": -0.7}}, "states_at_the_fermi_level_per_eV_per_atom": 0.26, "mean_states_per_eV_per_atom_in_ranges_from_the_fermi_level": {"−1.5 to 0 eV": 0.34, "−0.3 to 0 eV": 0.24, "0 to 0.3 eV": 0.21, "0 to 1.5 eV": 0.29}, "shares_at_the_fermi_level_percent": {"Bi 6p": 63, "Sr 4d": 11, "Ag 4d": 9, "Bi 6s": 4, "the rest": 13}, "states_at_the_fermi_level_per_eV_per_atom_of_its_element": {"Sr 4d": 0.17, "Ag 4d": 0.046, "Bi 6s": 0.029, "Bi 6p": 0.5}}, "ground_state": {"method": "r²SCAN+rVV10", "program": "our DFT code", "energy_above_hull_meV_per_atom": 74, "magnetic_order": "none"}, "notes_on_the_results": {"notes": ["Within 1.5 eV of the Fermi level the density of states, per eV and atom and averaged over about 0.1 eV, is highest (0.52) at the lower end of that range. Within 1.5 eV of the Fermi level it is lowest (0.14) at +0.40 eV."]}, "run_times": {"this_property": ["Our DFT code, r²SCAN+rVV10 single point with density of states, 2 runs (12 atoms, 320 k-points, 1,960-point k-mesh for the density of states): 86 to 87 s each on 16 vCPUs (AMD EPYC).", "Of these, the runs added for the analysis of the shells (methods run: r²SCAN+rVV10) used 23 vCPU-minutes.", "Of these, the runs added for the analysis of the Fermi level (methods run: r²SCAN+rVV10) used 23 vCPU-minutes.", "A calculation may also rest on runs that weren't added for it."]}}